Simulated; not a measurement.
{"formula": "Ra3Si6O12N2", "space_group": "P-3", "property": "electric field gradients and quadrupole couplings", "method": {"name": "r²SCAN", "program": "dft", "known_error": "In our tests on 74 crystals, 83 quadrupole couplings of various elements lay typically 10% from the measured ones, and within 25% four times in five, though small ones can be far off."}, "notes": ["The gradients are for atoms at rest. Vzz is the tensor's principal value of largest size. A coupling is the size of eQVzz/h, for the isotope's tabulated quadrupole moment Q (Stone, IAEA, INDC(NDS)-0833, 2021). A site's number counts its element's sites in the structure's order.", "We haven't compared a gradient at Ra1 and Ra2 with measurement, so the known error doesn't cover it.", "The values leave out spin–orbit coupling.", "The remaining notes are on the crystal's structure and ground state.", "Nearly all the compounds of Ra from which the hull is built are copies of like elements' compounds, so a missing competing phase is likelier than usual.", "The gap in r²SCAN is typically 20 to 30% too narrow, by our tests."], "values": {"sites": {"Ra1": {"Vzz_1e21_V_per_m2": 37.5, "asymmetry": 0.0}, "Ra2": {"Vzz_1e21_V_per_m2": -0.5, "asymmetry": 0.0}, "Si": {"Vzz_1e21_V_per_m2": -3.47, "asymmetry": 0.63}, "O1": {"Vzz_1e21_V_per_m2": 7.78, "asymmetry": 0.3, "isotope": "17O", "quadrupole_coupling_size_MHz": 4.82, "highest_NQR_line_MHz": 1.42}, "O2": {"Vzz_1e21_V_per_m2": 4.22, "asymmetry": 0.19, "isotope": "17O", "quadrupole_coupling_size_MHz": 2.61, "highest_NQR_line_MHz": 0.777}, "N": {"Vzz_1e21_V_per_m2": -3.53, "asymmetry": 0.0, "Vzz_axis": "along c", "isotope": "14N", "quadrupole_coupling_size_MHz": 1.74, "highest_NQR_line_MHz": 1.31}}}, "structure": {"cell": {"a": 7.58, "c": 6.658}, "sites": [["Ra", "1a", 0, 0, 0], ["Ra", "2d", "1/3", "2/3", 0.1028], ["Si", "6g", 0.1728, 0.4081, 0.6068], ["O", "6g", 0.0139, 0.3181, 0.4147], ["O", "6g", 0.0657, 0.3628, 0.8204], ["N", "2d", "1/3", "2/3", 0.5622]], "relaxed_in": "r²SCAN", "starting_structure": "a guess, made by putting other elements into another crystal's structure, with its cell estimated from like compounds, by learned potentials and a fit to DFT's volumes"}, "ground_state": {"method": "r²SCAN", "program": "dft", "energy_above_hull_meV_per_atom": 0, "magnetic_order": "none"}, "notes_on_the_results": {"notes": ["By Löwdin's projections, N's p orbital along the axis of Vzz holds 1.66 electrons, and the two across it 1.48 each on average. These counts move charge from anions to cations, so they compare only between sites with like neighbours, and to about 0.03 electron. In our tests an imbalance of under 0.2 electron followed the gradient poorly."]}, "run_times": {"this_property": ["r²SCAN single point with electric field gradients (23 atoms, 150 k-points): 12 s on 16 vCPUs (Intel Xeon).", "r²SCAN single point (23 atoms, 150 k-points): 22 s on 16 vCPUs (Intel Xeon).", "Together these used 9.1 vCPU-minutes."]}}